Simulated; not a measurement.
{"series": "Reduction of Ti(IV) with 1 × L, at a net charge of −1, to Ti(III), with no proton", "what_changes": "the ligand L", "about": "These values are gathered from the members' own records, and the series may have further members that aren't given here. A pair of members is compared in the methods that have both. The methods disagree on it if two put it in opposite orders, each by more than any stated margin, and it's otherwise too close to tell if one is within that margin. Signs are counted likewise. A percentage is null where the mean size is within the margin. Agreement between methods doesn't show that they're right.", "quantities": [{"quantity": "standard potential against the hydrogen electrode, in V, with 12 outer waters", "methods_and_checks": ["Single points in def2-TZVPD and SMD water, with any CCSD(T) in a local approximation (DLPNO) and near its basis limit, on B3LYP-D4's structures and vibrations of the lowest forms that a learned potential proposed, at 25 °C. Any CCSD(T) has ωB97M-V's outer waters. All methods share their arrangements, which scatter by about 6 kJ/mol a solute, so small differences between members may be chance. Against 76 potentials that were measured, or follow from measured constants, ωB97M-V's values with 12 outer waters were 0.20 V off on average (34% of their mean size), with a mean error of +0.12. The other methods' average misses were: PBE0-D3(BJ) 0.19, r²SCAN-D4 0.31, CCSD(T) 0.08 (on 12). Between like-charged cases that differ only in the ion or the ligand, the 104 changes were off by 35% of their measured mean size, and 96% of the 83 of 0.2 V or more had the right sign. Within one oxidation state, the 46 changes were off by 14% of their measured mean size, and 100% of the 35 of 0.2 V or more had the right sign. The check of ωB97M-V, whose marks were 0.3 V, 50% and 85%, was passed."], "members": [{"member": "chloride", "note": "[TiCl(OH)₄(H₂O)]⁻ + e⁻ ⇌ [TiCl(OH)₄(H₂O)]²⁻.", "ωB97M-V": -0.66, "PBE0-D3(BJ)": -0.8, "r²SCAN-D4": -1.22}, {"member": "fluoride", "note": "[TiF(OH)₄(H₂O)]⁻ + e⁻ ⇌ [TiF(OH)₄]²⁻ + H₂O.", "ωB97M-V": -0.97, "PBE0-D3(BJ)": -0.94, "r²SCAN-D4": -1.53}], "agreement": {"margin": 0.05, "all methods": {"on_each_member's_sign": {"agree": 2, "disagree": 0}, "on_each_pair's_order": {"agree": 1, "disagree": 0}}, "PBE0-D3(BJ) against ωB97M-V": {"on_each_member's_sign": {"agree": 2, "disagree": 0}, "on_each_pair's_order": {"agree": 1, "disagree": 0}, "mean_difference": -0.055, "mean_absolute_difference_as_percent_of_the_mean_size": 10.4, "mean_absolute_difference_in_changes_between_members_as_percent_of_their_mean_size": 54.8}, "r²SCAN-D4 against ωB97M-V": {"on_each_member's_sign": {"agree": 2, "disagree": 0}, "on_each_pair's_order": {"agree": 1, "disagree": 0}, "mean_difference": -0.56, "mean_absolute_difference_as_percent_of_the_mean_size": 68.7, "mean_absolute_difference_in_changes_between_members_as_percent_of_their_mean_size": 0.0}}}, {"quantity": "standard potential against the hydrogen electrode, in V, with no outer waters", "methods_and_checks": ["Single points in def2-TZVPD and SMD water, with any CCSD(T) in a local approximation (DLPNO) and near its basis limit, on B3LYP-D4's structures and vibrations of the lowest forms that a learned potential proposed, at 25 °C. Each species' form was chosen by ωB97M-V, allowing for outer waters, and so needn't be its lowest without them, or in another method. Against 76 potentials that were measured, or follow from measured constants, ωB97M-V's values with no outer waters were 0.47 V off on average (83% of their mean size), with a mean error of +0.43. The other methods' average misses were: PBE0-D3(BJ) 0.36, r²SCAN-D4 0.27, LC-ωPBE-D3(BJ) 0.44, CCSD(T) 0.29 (on 12). Between like-charged cases that differ only in the ion or the ligand, the 104 changes were off by 29% of their measured mean size, and 99% of the 83 of 0.2 V or more had the right sign. Within one oxidation state, the 46 changes were off by 18% of their measured mean size, and 100% of the 35 of 0.2 V or more had the right sign. The check of ωB97M-V, whose marks were 0.3 V, 50% and 85%, was missed."], "members": [{"member": "chloride", "note": "[TiCl(OH)₄]⁻ + e⁻ ⇌ [TiCl(OH)₄]²⁻.", "ωB97M-V": -1.12, "PBE0-D3(BJ)": -1.45, "r²SCAN-D4": -1.85, "LC-ωPBE-D3(BJ)": -1.21}, {"member": "fluoride", "note": "[TiF(OH)₄]⁻ + e⁻ ⇌ [TiF(OH)₄]²⁻.", "ωB97M-V": -1.39, "PBE0-D3(BJ)": -1.73, "r²SCAN-D4": -2.15, "LC-ωPBE-D3(BJ)": -1.47}], "agreement": {"margin": 0.05, "all methods": {"on_each_member's_sign": {"agree": 2, "disagree": 0}, "on_each_pair's_order": {"agree": 1, "disagree": 0}}, "PBE0-D3(BJ) against ωB97M-V": {"on_each_member's_sign": {"agree": 2, "disagree": 0}, "on_each_pair's_order": {"agree": 1, "disagree": 0}, "mean_difference": -0.335, "mean_absolute_difference_as_percent_of_the_mean_size": 26.7, "mean_absolute_difference_in_changes_between_members_as_percent_of_their_mean_size": 3.7}, "r²SCAN-D4 against ωB97M-V": {"on_each_member's_sign": {"agree": 2, "disagree": 0}, "on_each_pair's_order": {"agree": 1, "disagree": 0}, "mean_difference": -0.745, "mean_absolute_difference_as_percent_of_the_mean_size": 59.4, "mean_absolute_difference_in_changes_between_members_as_percent_of_their_mean_size": 11.1}, "LC-ωPBE-D3(BJ) against ωB97M-V": {"on_each_member's_sign": {"agree": 2, "disagree": 0}, "on_each_pair's_order": {"agree": 1, "disagree": 0}, "mean_difference": -0.085, "mean_absolute_difference_as_percent_of_the_mean_size": 6.8, "mean_absolute_difference_in_changes_between_members_as_percent_of_their_mean_size": 3.7}}}]}